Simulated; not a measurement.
{"formula": "CaCr(CO3)2", "space_group": "P-1", "property": "relaxed structure and formation energy", "method": {"name": "r²SCAN+U (U = 1 eV on Cr)", "program": "dft", "known_error": "On oxides and halides with a U in our tests, it missed measured formation enthalpies by 0.03 eV per atom and volumes by 1% on average. Its competing phases and elements may have used any of our builds. Put on one zero, their energies agreed within 0.13 meV per atom in nine of ten, but about one magnetic run in fifty ended in another state."}, "notes": ["A learned potential took the relaxation's first steps, and DFT finished it. No distortion of lower symmetry was looked for, except any that an order of spins or orbitals brings, so the crystal may be unstable against one.", "The hull is built from a list of measured and predicted phases of these elements, in the same method. Most of those were relaxed by a learned potential and then loosely by DFT, which in a few left the potential's cell as it was.", "The energies of the metals with a U, and of O₂, F₂ and Cl₂, each have a shift that is fitted to measured formation enthalpies.", "A label such as O1 counts that element's sites, in the structure's order.", "Our list of phases has no other structure of this formula, so none was compared.", "Its gap is called direct or indirect in the zone of the magnetic cell, which is twice as large as the crystal's primitive cell and folds its bands.", "In our tests on oxides, the gap in r²SCAN with a U missed measured ones by 0.5 eV on average, and was about as often too wide as too narrow.", "r²SCAN+U can choose the wrong magnetic order, or give one to a crystal that really has none."], "caution": "Some of these results are doubtful; see the notes after them.", "structure": {"cell": {"a": 4.719, "b": 4.952, "c": 5.954, "alpha": 91.68, "beta": 110.49, "gamma": 117.64}, "sites": [["Ca", "1a", 0, 0, 0], ["Cr", "1g", 0, 0.5, 0.5], ["C", "2i", 0.5014, 0.7264, 0.2636], ["O", "2i", 0.2381, 0.4813, 0.2745], ["O", "2i", 0.234, 0.2949, 0.7341], ["O", "2i", 0.4998, 0.0205, 0.757]], "relaxed_in": "r²SCAN+U (U = 1 eV on Cr)", "before_relaxation": {"source": "a calculated one from the Alexandria database", "space_group": "P-1", "cell": {"a": 4.81, "b": 4.993, "c": 6.076, "alpha": 90.83, "beta": 111.2, "gamma": 118.12}, "sites": [["Ca", "1a", 0, 0, 0], ["Cr", "1g", 0, 0.5, 0.5], ["C", "2i", 0.4995, 0.7294, 0.2632], ["O", "2i", 0.236, 0.482, 0.2724], ["O", "2i", 0.2382, 0.2904, 0.7354], ["O", "2i", 0.5, 0.0153, 0.7549]]}}, "values": {"formation_energy_eV_per_atom": -2.11, "energy_above_hull_meV_per_atom": 74, "band_gap_eV": 2.03, "gap_is_direct": false, "least_direct_gap_eV": 2.04, "density_g_per_cm3": 3.14, "volume_Å3_per_atom": 11.23, "magnetic_order": "antiferromagnetic", "kind_of_order_is_decided_in_this_method": true, "net_moment_μB_per_formula_unit": 0.0, "dimensions_of_bonding": 3, "is_polar": false, "nearest_neighbours_Å": {"C–O": 1.27, "Cr–O": 2.05, "Ca–O": 2.35}, "neighbours": {"Ca": "6 O (2 at 2.35, 2 at 2.37 and 2 at 2.39 Å) [CaO₆ octahedron, angles 83 to 97°; 2 more O at 3.14 Å]", "Cr": "6 O (2 at 2.05, 2 at 2.06 and 2 at 2.48 Å) [CrO₆ octahedron, uneven bonds, angles 87 to 93°]", "C": "3 O (1 at 1.27 and 2 at 1.30 Å)", "O1": "1 C at 1.30 Å, 1 Cr at 2.05 Å (C–O–Cr 123°) and 1 Ca at 2.37 Å", "O2": "1 C at 1.30 Å, 1 Cr at 2.06 Å (C–O–Cr 125°) and 1 Ca at 2.39 Å", "O3": "1 C at 1.27 Å, 1 Ca at 2.35 Å and 1 Cr at 2.48 Å"}, "shortest_distances_of_other_pairs_Å": {"Ca–Cr": 3.82}, "lowest_mixture_of_other_formulas": [{"formula": "CaCO3", "space_group": "R-3c", "share_of_atoms": 0.5, "formation_energy_eV_per_atom": -2.522, "structure_is_from": "the Materials Project"}, {"formula": "Cr2O3", "space_group": "R-3c", "share_of_atoms": 0.25, "formation_energy_eV_per_atom": -2.375, "structure_is_from": "the Materials Project"}, {"formula": "CO2", "space_group": "Pa-3", "share_of_atoms": 0.225, "formation_energy_eV_per_atom": -1.463, "structure_is_from": "the Materials Project"}, {"formula": "C", "share_of_atoms": 0.025}], "energy_above_that_mixture_meV_per_atom": 74}, "notes_on_the_results": {"notes": ["The lowest orders that were compared lie within 1 meV per magnetic atom of each other, so in this method the crystal would order only below about 10 K, if at all, unless other pairs of spins couple more strongly.", "Through its 6 O, Ca shares corners with 6 Cr and 6 C. Through its 6 O, Cr shares corners with 6 Ca and 6 C. Through its 3 O, C shares corners with 3 Ca and 3 Cr.", "The formation energy is relative to fcc Ca, Cr's fitted energy, graphite and O₂'s fitted energy.", "Occupations of the d shells' natural orbitals, out of 1 for each spin, with U = 1 eV on Cr: Cr, majority 0.99 × 2, 0.98, 0.95, 0.21 and minority 0.15, 0.07, 0.05, 0.03, 0.02.", "The electrons with a U may settle in several states, and this is the lowest that a search found in this cell."]}, "run_times": {"relaxation_and_ground_state": ["The learned potential PET-OMat, first guess at the structure, which DFT may not use (10 atoms): 13 s on 4 vCPUs (AMD EPYC).", "r²SCAN+U single point, 7 runs (spin-polarised): from 12 s to 14 s (both of those: 10 atoms, 80 k-points) on 4 vCPUs (AMD EPYC), summing to 89 s.", "r²SCAN+U single point, 9 runs (spin-polarised): from 6 s (20 atoms, 40 k-points, light settings) to 29 s (20 atoms, 192 k-points) on 16 vCPUs (AMD EPYC), summing to 99 s.", "r²SCAN+U search for the lowest filling of the orbitals, 2 runs (spin-polarised, light settings): 8 s (10 atoms, 3×3×3 k-mesh) and 10 s (20 atoms, 18 k-points) on 4 vCPUs (AMD EPYC).", "r²SCAN+U relaxation (10 atoms, 80 k-points, spin-polarised, 8 steps): 15 s on 16 vCPUs (AMD EPYC).", "r²SCAN+U single point with band energies, 3 runs (20 atoms, 192 k-points, spin-polarised): from 25 s (bands at 30 k-points) to 42 s (bands at 173 k-points) on 16 vCPUs (AMD EPYC), summing to 95 s.", "Together these used 64 vCPU-minutes."]}}